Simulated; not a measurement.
{"formula": "C5H8N4O2", "space_group": "Pca2_1", "property": "spin–orbit splittings at the band edges", "method": {"name": "r²SCAN with spin–orbit coupling", "program": "dft", "known_error": "In our tests on 11 semiconductors with no atom heavier than tellurium, r²SCAN's split-off energies were typically 5% under the measured ones (in Carrier and Wei, arXiv:cond-mat/0403409), while its gaps are usually too narrow, and its spin splittings have had only one test against measurement (Sakano et al., arXiv:1205.3005)."}, "notes": ["The bands, and so the gap, were made self-consistent with spin–orbit coupling, with no atom moved.", "Coordinates of k are in the reciprocal axes of the conventional cell.", "The remaining notes are on the crystal's structure and ground state.", "In a crystal of molecules, the gap in r²SCAN+rVV10 was typically 35 to 45% narrower than by G₀W₀ in our tests."], "values": {"r²SCAN_gap_without_the_coupling_eV": 5.22, "r²SCAN_gap_with_the_coupling_eV": 5.22, "valence_top_at": "Γ", "conduction_bottom_at": "zone-boundary point k = (0, 0.5, 0)", "valence_spin_splitting_meV": 0, "valence_spin_splitting_coefficient_α_eV_Å": "under 0.05", "conduction_spin_splitting_meV": 0, "conduction_spin_splitting_coefficient_α_eV_Å": "under 0.05"}, "structure": {"cell": {"a": 9.671, "b": 10.93, "c": 6.395}, "sites": [["C", "4a", 0.0302, 0.1784, 0], ["C", "4a", 0.0639, 0.0468, 0], ["C", "4a", 0.122, 0.584, 0.1825], ["C", "4a", 0.1245, 0.2556, 0.1332], ["C", "4a", 0.1604, 0.4576, 0.2549], ["H", "4a", 0.0128, 0.6023, 0.2109], ["H", "4a", 0.0382, 0.2129, 0.8399], ["H", "4a", 0.0771, 0.8086, 0.5484], ["H", "4a", 0.1341, 0.4421, 0.4188], ["H", "4a", 0.1419, 0.5957, 0.0158], ["H", "4a", 0.182, 0.6527, 0.2668], ["H", "4a", 0.211, 0.0336, 0.4943], ["H", "4a", 0.2299, 0.4376, 0.7342], ["O", "4a", 0.0808, 0.3716, 0.1312], ["O", "4a", 0.2259, 0.2201, 0.2254], ["N", "4a", 0.0278, 0.0434, 0.4977], ["N", "4a", 0.0448, 0.8512, 0.9886], ["N", "4a", 0.1757, 0.8742, 0.9859], ["N", "4a", 0.1894, 0.9962, 0.9925]], "relaxed_in": "r²SCAN+rVV10", "starting_structure": "a measured one from the Crystallography Open Database"}, "ground_state": {"method": "r²SCAN+rVV10", "program": "dft", "energy_above_hull_meV_per_atom": 258, "magnetic_order": "none"}, "notes_on_the_results": {"notes": ["Without the coupling, neither edge is a threefold level that lies clear of the other bands, so no split-off energy is given.", "Spins at the valence edge: the band's two branches lie within 1 meV of each other. Near Γ they have no splitting that is linear in k, or one with a coefficient under 0.05 eV Å.", "Spins at the conduction edge: the band's two branches lie within 1 meV of each other. Near the zone-boundary point k = (0, 0.5, 0) they have no splitting that is linear in k, or one with a coefficient under 0.05 eV Å.", "The remaining notes are on the crystal's structure and ground state.", "Its volume ends 5% smaller than in the measured structure from which it began. The calculation leaves out thermal and zero-point expansion."]}, "run_times": {"this_property": ["r²SCAN single point, 2 runs (76 atoms): 7 s (16 k-points) and 14 s (60 k-points) on 16 vCPUs (AMD EPYC).", "r²SCAN single point with band energies, 2 runs (76 atoms, 16 k-points): 29 s (bands at 25 k-points) and 38 s (bands at 54 k-points) on 16 vCPUs.", "r²SCAN+SOC single point with band energies (76 atoms, 16 k-points, with a search for the band edges over many further k-points): 7.0 min on 16 vCPUs (Intel Xeon).", "Together these used 2.3 vCPU-hours."]}}